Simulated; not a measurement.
{"series": "Ions by the loss of O from SOₙ, in the gas", "what_changes": "the number of O ligands, n", "about": "These values are gathered from the members' own records, and the series may have further members that aren't given here. A pair of members is compared in the methods that have both. The methods disagree on it if two put it in opposite orders, each by more than any stated margin, and it's otherwise too close to tell if one is within that margin. Signs are counted likewise. A percentage is null where the mean size is within the margin. Agreement between methods doesn't show that they're right.", "quantities": [{"quantity": "the threshold at 0 K of dissociative attachment, with the electron on what is lost, in eV", "methods_and_checks": ["A threshold is the least energy that an electron has to bring for the parts at rest, with no barrier or resonance calculated, and a negative one means that the step gives out energy. Single points in PySCF, in a triple-zeta basis with diffuse functions (quadruple zeta for CCSD(T)), on ωB97X-D3(BJ) structures, with a shared spin–orbit shift and, unless the value is vertical, zero-point energy. A member may never have been made. Each ion has the lowest form that any start reached. Other isomers weren't searched for, and may lie lower. Thresholds of attachment aren't checked against measurements."], "members": [{"member": "e⁻ + SO → S + O⁻", "ωB97M-V": 3.93, "PBE0-D3(BJ)": 4.04, "r²SCAN-D4": 4.16, "B2GP-PLYP-D3(BJ)": 3.91, "CCSD(T)": 3.85}, {"member": "e⁻ + SO2 → SO + O⁻", "ωB97M-V": 4.05, "PBE0-D3(BJ)": 3.94, "r²SCAN-D4": 3.93, "B2GP-PLYP-D3(BJ)": 4.0, "CCSD(T)": 4.12}, {"member": "e⁻ + SO3 → SO2 + O⁻", "ωB97M-V": 1.96, "PBE0-D3(BJ)": 2.19, "r²SCAN-D4": 2.24, "B2GP-PLYP-D3(BJ)": 2.0, "CCSD(T)": 2.03}], "agreement": {"margin": 0.05, "all methods": {"on_each_member's_sign": {"agree": 3, "disagree": 0}, "on_each_pair's_order": {"agree": 2, "disagree": 1}}, "PBE0-D3(BJ) against ωB97M-V": {"on_each_member's_sign": {"agree": 3, "disagree": 0}, "on_each_pair's_order": {"agree": 2, "disagree": 1}, "mean_difference": 0.0767, "mean_absolute_difference_as_percent_of_the_mean_size": 4.5, "mean_absolute_difference_in_changes_between_members_as_percent_of_their_mean_size": 16.3}, "r²SCAN-D4 against ωB97M-V": {"on_each_member's_sign": {"agree": 3, "disagree": 0}, "on_each_pair's_order": {"agree": 2, "disagree": 1}, "mean_difference": 0.13, "mean_absolute_difference_as_percent_of_the_mean_size": 6.3, "mean_absolute_difference_in_changes_between_members_as_percent_of_their_mean_size": 19.1}, "B2GP-PLYP-D3(BJ) against ωB97M-V": {"on_each_member's_sign": {"agree": 3, "disagree": 0}, "on_each_pair's_order": {"agree": 3, "disagree": 0}, "mean_difference": -0.01, "mean_absolute_difference_as_percent_of_the_mean_size": 1.1, "mean_absolute_difference_in_changes_between_members_as_percent_of_their_mean_size": 4.3}, "CCSD(T) against ωB97M-V": {"on_each_member's_sign": {"agree": 3, "disagree": 0}, "on_each_pair's_order": {"agree": 3, "disagree": 0}, "mean_difference": 0.02, "mean_absolute_difference_as_percent_of_the_mean_size": 2.2, "mean_absolute_difference_in_changes_between_members_as_percent_of_their_mean_size": 7.2}}}, {"quantity": "the threshold at 0 K of dissociative ionisation, in eV", "methods_and_checks": ["A threshold is the least energy that an electron has to bring for the parts at rest, with no barrier or resonance calculated, and a negative one means that the step gives out energy. Single points in PySCF, in a triple-zeta basis with diffuse functions (quadruple zeta for CCSD(T)), on ωB97X-D3(BJ) structures, with a shared spin–orbit shift and, unless the value is vertical, zero-point energy. A member may never have been made. Each ion has the lowest form that any start reached. Other isomers weren't searched for, and may lie lower. The check that follows covers only the members that are marked as within it. On 16 measured thresholds of dissociative ionisation (of halomethanes, three hydrides and three carbonyls), ωB97M-V is off by a mean of 0.25 eV (2.1%), which passes the limit of 3% that was set beforehand, as do its trends."], "members": [{"member": "e⁻ + SO → S⁺ + O + 2 e⁻", "ωB97M-V": 15.79, "PBE0-D3(BJ)": 15.8, "r²SCAN-D4": 16.02, "B2GP-PLYP-D3(BJ)": 15.54, "CCSD(T)": 15.49}, {"member": "e⁻ + SO2 → SO⁺ + O + 2 e⁻", "ωB97M-V": 15.82, "PBE0-D3(BJ)": 15.84, "r²SCAN-D4": 15.99, "B2GP-PLYP-D3(BJ)": 15.69, "CCSD(T)": 15.77}, {"member": "e⁻ + SO3 → SO2⁺ + O + 2 e⁻", "ωB97M-V": 15.8, "PBE0-D3(BJ)": 15.77, "r²SCAN-D4": 15.74, "B2GP-PLYP-D3(BJ)": 15.61, "CCSD(T)": 15.73}], "agreement": {"margin": 0.05, "all methods": {"on_each_member's_sign": {"agree": 3, "disagree": 0}, "on_each_pair's_order": {"agree": 0, "disagree": 1, "too_close_to_tell": 2}}, "PBE0-D3(BJ) against ωB97M-V": {"on_each_member's_sign": {"agree": 3, "disagree": 0}, "on_each_pair's_order": {"agree": 0, "disagree": 0, "too_close_to_tell": 3}, "mean_difference": 0.0, "mean_absolute_difference_as_percent_of_the_mean_size": 0.1, "mean_absolute_difference_in_changes_between_members_as_percent_of_their_mean_size": null}, "r²SCAN-D4 against ωB97M-V": {"on_each_member's_sign": {"agree": 3, "disagree": 0}, "on_each_pair's_order": {"agree": 0, "disagree": 0, "too_close_to_tell": 3}, "mean_difference": 0.113, "mean_absolute_difference_as_percent_of_the_mean_size": 1.0, "mean_absolute_difference_in_changes_between_members_as_percent_of_their_mean_size": null}, "B2GP-PLYP-D3(BJ) against ωB97M-V": {"on_each_member's_sign": {"agree": 3, "disagree": 0}, "on_each_pair's_order": {"agree": 0, "disagree": 0, "too_close_to_tell": 3}, "mean_difference": -0.19, "mean_absolute_difference_as_percent_of_the_mean_size": 1.2, "mean_absolute_difference_in_changes_between_members_as_percent_of_their_mean_size": null}, "CCSD(T) against ωB97M-V": {"on_each_member's_sign": {"agree": 3, "disagree": 0}, "on_each_pair's_order": {"agree": 0, "disagree": 0, "too_close_to_tell": 3}, "mean_difference": -0.14, "mean_absolute_difference_as_percent_of_the_mean_size": 0.9, "mean_absolute_difference_in_changes_between_members_as_percent_of_their_mean_size": null}}}, {"quantity": "the threshold at 0 K of dissociative attachment, with the electron on what remains, in eV", "methods_and_checks": ["A threshold is the least energy that an electron has to bring for the parts at rest, with no barrier or resonance calculated, and a negative one means that the step gives out energy. Single points in PySCF, in a triple-zeta basis with diffuse functions (quadruple zeta for CCSD(T)), on ωB97X-D3(BJ) structures, with a shared spin–orbit shift and, unless the value is vertical, zero-point energy. A member may never have been made. Each ion has the lowest form that any start reached. Other isomers weren't searched for, and may lie lower. Thresholds of attachment aren't checked against measurements."], "members": [{"member": "e⁻ + SO → S⁻ + O", "ωB97M-V": 3.27, "PBE0-D3(BJ)": 3.34, "r²SCAN-D4": 3.52, "B2GP-PLYP-D3(BJ)": 3.28, "CCSD(T)": 3.21}, {"member": "e⁻ + SO2 → SO⁻ + O", "ωB97M-V": 4.39, "PBE0-D3(BJ)": 4.25, "r²SCAN-D4": 4.43, "B2GP-PLYP-D3(BJ)": 4.36, "CCSD(T)": 4.43}, {"member": "e⁻ + SO3 → SO2⁻ + O", "ωB97M-V": 2.27, "PBE0-D3(BJ)": 2.26, "r²SCAN-D4": 2.44, "B2GP-PLYP-D3(BJ)": 2.21, "CCSD(T)": 2.32}], "agreement": {"margin": 0.05, "all methods": {"on_each_member's_sign": {"agree": 3, "disagree": 0}, "on_each_pair's_order": {"agree": 3, "disagree": 0}}, "PBE0-D3(BJ) against ωB97M-V": {"on_each_member's_sign": {"agree": 3, "disagree": 0}, "on_each_pair's_order": {"agree": 3, "disagree": 0}, "mean_difference": -0.0267, "mean_absolute_difference_as_percent_of_the_mean_size": 2.2, "mean_absolute_difference_in_changes_between_members_as_percent_of_their_mean_size": 9.9}, "r²SCAN-D4 against ωB97M-V": {"on_each_member's_sign": {"agree": 3, "disagree": 0}, "on_each_pair's_order": {"agree": 3, "disagree": 0}, "mean_difference": 0.153, "mean_absolute_difference_as_percent_of_the_mean_size": 4.6, "mean_absolute_difference_in_changes_between_members_as_percent_of_their_mean_size": 9.9}, "B2GP-PLYP-D3(BJ) against ωB97M-V": {"on_each_member's_sign": {"agree": 3, "disagree": 0}, "on_each_pair's_order": {"agree": 3, "disagree": 0}, "mean_difference": -0.0267, "mean_absolute_difference_as_percent_of_the_mean_size": 1.0, "mean_absolute_difference_in_changes_between_members_as_percent_of_their_mean_size": 3.3}, "CCSD(T) against ωB97M-V": {"on_each_member's_sign": {"agree": 3, "disagree": 0}, "on_each_pair's_order": {"agree": 3, "disagree": 0}, "mean_difference": 0.01, "mean_absolute_difference_as_percent_of_the_mean_size": 1.5, "mean_absolute_difference_in_changes_between_members_as_percent_of_their_mean_size": 5.2}}}]}